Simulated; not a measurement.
{"formula": "Hg4ZnTe5", "space_group": "R3m", "property": "band gap", "method": {"name": "HSE06, without phonons or spin–orbit coupling, but for the values that name the coupling", "program": "dft"}, "notes": ["The change that spin–orbit coupling makes to the gap is from HSE06 made self-consistent with it.", "In our tests on 16 gaps under 4 eV, HSE06 with the coupling was 0.2 eV narrower than measured on average, and it can be 1 eV narrower in an ionic crystal."], "caution": "Some of these results are doubtful; see the notes after them.", "values": {"band_gap_eV": 0.23, "gap_type": "direct", "valence_top_at": "Γ", "conduction_bottom_at": "Γ", "least_direct_gap_eV": 0.23, "band_gap_with_spin_orbit_eV": 0.0}, "structure": {"cell": {"a": 4.548, "c": 55.91}, "sites": [["Hg", "3a", 0, 0, 0], ["Hg", "3a", 0, 0, 0.1967], ["Hg", "3a", 0, 0, 0.4015], ["Hg", "3a", 0, 0, 0.5984], ["Zn", "3a", 0, 0, 0.7998], ["Te", "3a", 0, 0, 0.1462], ["Te", "3a", 0, 0, 0.3513], ["Te", "3a", 0, 0, 0.5482], ["Te", "3a", 0, 0, 0.7527], ["Te", "3a", 0, 0, 0.9497]], "relaxed_in": "r²SCAN+rVV10", "starting_structure": "a calculated one from the Materials Project"}, "ground_state": {"method": "r²SCAN+rVV10", "program": "dft", "energy_above_hull_meV_per_atom": 14, "band_gap_eV": 0.0, "band_gap_with_spin_orbit_eV": 0.0, "magnetic_order": "none"}, "notes_on_the_results": {"notes": ["With the coupling, any gap is under 0.05 eV.", "The remaining notes are on the crystal's structure and ground state.", "The ground state's bands, in r²SCAN+rVV10, touch or overlap only slightly, and that functional can close a real gap."], "on_the_method": {"known_error": "In our tests on 27 semiconductors to which it gave under 1 eV, HSE06 missed the measured gap by 0.2 eV on average."}}, "run_times": {"this_property": ["HSE06 single point, 2 runs (10 atoms): 15 s (49 k-points) and 18 s (25 k-points) on 16 vCPUs (AMD EPYC).", "HSE06 single point with band energies, 6 runs (10 atoms, bands at 3 k-points): from 36 s (25 k-points) to 59 s (49 k-points) on 16 vCPUs (AMD EPYC), summing to 4.4 min.", "HSE06+SOC single point with band energies (10 atoms, 49 k-points, bands at 1 k-point): 5.0 min on 32 vCPUs (AMD EPYC).", "Together these used 4.0 vCPU-hours."]}}